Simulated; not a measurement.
{"material": "amorphous SiO₂/largely crystalline HfO₂ with an oxide layer of 75% B and 25% Lu", "family": "dipole layers between amorphous silica and largely crystalline hafnia", "design": {"dopant": "Lu", "codopant": "B", "share": 75}, "added_cations_1e14_per_cm2": {"B": 5.44, "Lu": 1.81}, "method": "Learned potentials made this structure. NEP89 quenched the two films, and PET-MAD relaxed them, and then, with every mass set to 25 u, melted the middle of the stack at 5000 K, held it at 3200 K for 4.5 ps, cooled it to 1400 K in 9 ps and then to 100 K, and relaxed it. r²SCAN at 500 eV (PAW, Γ point, dipole correction) then relaxed it for up to 12 steps, towards 0.12 eV/Å. Atoms tagged 0 stayed where the potentials put them, and those tagged 2 moved as one body. The undoped stacks' and crystalline oxides' values were calculated beforehand in the DFT code, with the same PAW files. A threshold shift is the vacuum step of a blank, which is the same stack with a layer of HfO₂, less this stack's.", "check_against_measurements": "This method missed its check: for six elements, differences between mean shifts were 0.32 V off, where 0.25 was allowed and predicting no change gives 0.44. That supports a large change's direction, and not its size. The other quantities are unchecked. No measured shift was compared for B. No measured shift was compared for Lu.", "limits": "There is no silicon channel, gate metal or fixed charge, and the layer was put at the interface by hand. The potentials have no explicit long-range electrostatics. PET-MAD's energies favour large dipoles more than r²SCAN's do, so it probably exaggerates differences between layers. The slab's free faces can set its gap. The melt's height is fixed by an assumed volume for each oxide, which the added thickness mostly repeats.", "note": "This is one small glass. Its step scatters from glass to glass by 0.6 to 1.2 V, depending on the layer, so only the mean of many is a prediction. A state's shares are as the DFT code divides it among the atoms, and another division would give other shares.", "zero_of_the_shifts": "The blank only adds HfO₂ to HfO₂, which should shift nothing, yet its vacuum step lies 0.26 ± 0.05 V from that of the stack with no layer, for an unknown cause. So the zero of these shifts is unsure by about that much, and those from the blank were mostly more negative than the measured ones. This layer's mean shift is negative from the blank and positive from the stack with no layer, so the calculation doesn't show which way it moves a threshold.", "threshold_shift_of_all_cells_V": {"mean": -0.133, "standard_error": 0.079, "cells": 128, "mean_from_the_stack_with_no_layer": 0.132}, "r2SCAN": {"vacuum_step_hafnia_less_silica_eV": -1.173, "slab_gap_eV": 4.342, "highest_filled_state_shares": {"O": 0.95, "Si": 0.0, "Hf": 0.05, "B": 0.0, "Lu": 0.0}, "lowest_empty_state_shares": {"O": 0.46, "Si": 0.0, "Hf": 0.52, "B": 0.01, "Lu": 0.0}, "threshold_shift_V": -0.689, "largest_force_left_eV_per_angstrom": 0.098, "dopants": {"B": {"effective_coordination_number": 2.96, "oxygen_bond_angstrom": 1.374, "share_of_its_oxygens_on_Si": 0.0, "share_of_its_oxygens_on_Hf": 0.71}, "Lu": {"effective_coordination_number": 4.94, "oxygen_bond_angstrom": 2.207, "share_of_its_oxygens_on_Si": 0.36, "share_of_its_oxygens_on_Hf": 0.55}}, "Si_O_Si_bridges": 47, "oxygens_on_one_Si": 2, "O_O_bonds": 0}, "structure_from_the_learned_potentials": {"cell_angstrom": [10.5, 10.5, 29.0], "elements": "O O O O Si O Si O O O O O Si O O Si Si Si O Si Si O O O Si O Si O O Si O O O Si O O O O O Si Si O O Si O O O O O Si Si O O O O O O Si Si O Si O O O Si Si O O Si O O Si O Hf Hf O O O O O O O O O O O O Hf O O Hf Hf O O O Hf Hf O O Hf O Hf Hf O Hf Hf Hf Hf O O Hf O Hf O O O O O O O O O O Hf O O O O Hf Hf Hf Hf O O O O Hf O Hf O O Hf O O B O O O O O B O B Lu O B O O O B B O O Lu", "tags": "01001111001000010100011011110001001000001110110010001011111100011010110121211222221112211222122211121112112111222212111121112122211212222221211111111111111111111111", "positions_angstrom": [[7.958, 3.794, 7.794], [6.092, 8.43, 10.162], [5.118, 6.359, 5.494], [9.864, 5.05, 6.243], [2.834, 9.848, 9.654], [0.855, 2.965, 10.002], [3.483, 4.124, 11.115], [6.169, 9.98, 12.188], [9.252, 0.925, 7.945], [0.346, 1.408, 5.812], [4.966, 4.053, 11.727], [6.62, 9.999, 7.808], [1.799, 3.466, 8.756], [5.679, 4.941, 7.582], [5.818, 0.955, 5.635], [1.194, 8.298, 11.604], [1.825, 1.175, 6.49], [5.884, 8.397, 11.782], [1.164, 7.209, 6.701], [4.845, 2.131, 6.185], [5.746, 4.946, 5.95], [6.544, 3.558, 9.835], [6.732, 2.143, 12.024], [1.703, 10.051, 6.495], [1.631, 1.965, 11.042], [4.443, 7.815, 12.254], [8.093, 6.298, 12.006], [6.889, 3.24, 16.197], [5.318, 7.782, 7.823], [0.31, 5.913, 7.275], [3.46, 8.271, 6.149], [2.693, 2.895, 11.834], [8.858, 8.914, 8.974], [5.643, 9.071, 8.757], [2.492, 9.052, 11.02], [2.117, 8.838, 8.574], [7.311, 4.863, 5.485], [4.976, 3.59, 5.433], [1.847, 2.175, 7.778], [2.095, 8.552, 6.975], [9.451, 7.492, 9.557], [3.611, 6.086, 14.141], [7.57, 0.503, 10.103], [9.296, 1.217, 6.316], [9.35, 6.482, 12.948], [3.223, 3.883, 9.497], [4.357, 10.012, 9.075], [9.771, 6.56, 8.3], [8.394, 6.674, 10.445], [6.4, 3.652, 8.266], [5.002, 7.804, 6.223], [8.697, 2.614, 5.74], [0.321, 7.657, 10.425], [8.28, 0.032, 5.766], [0.184, 9.264, 12.47], [8.631, 0.435, 12.508], [3.039, 5.627, 11.507], [8.882, 0.017, 9.241], [7.224, 0.636, 11.703], [1.796, 7.392, 12.808], [6.719, 10.214, 6.17], [3.318, 1.574, 5.912], [5.481, 2.404, 7.696], [0.692, 1.358, 12.224], [10.108, 0.196, 11.938], [8.514, 4.124, 6.297], [2.37, 0.846, 10.091], [6.064, 8.851, 5.546], [6.483, 3.641, 11.433], [6.954, 7.396, 12.446], [1.253, 4.799, 8.007], [3.321, 6.699, 12.712], [6.248, 2.458, 21.743], [6.667, 7.988, 17.168], [7.713, 2.455, 23.136], [10.016, 5.967, 17.813], [1.182, 7.429, 15.989], [0.995, 5.958, 21.746], [0.996, 9.462, 21.743], [0.998, 2.461, 21.752], [8.971, 9.471, 21.545], [3.759, 7.712, 23.502], [7.466, 1.795, 18.699], [10.478, 2.679, 17.994], [4.904, 2.372, 17.633], [6.565, 4.204, 23.565], [3.722, 9.472, 21.546], [0.927, 0.657, 18.342], [2.989, 2.972, 14.913], [3.758, 4.21, 23.512], [5.135, 7.706, 22.036], [7.718, 5.955, 23.134], [4.818, 8.32, 15.896], [1.32, 7.711, 23.555], [8.974, 2.459, 21.553], [5.129, 0.708, 22.035], [6.126, 4.183, 17.814], [4.989, 0.741, 19.781], [8.367, 7.187, 15.756], [10.379, 0.711, 22.038], [2.408, 0.772, 19.792], [3.704, 1.564, 16.05], [3.725, 9.51, 19.493], [6.571, 7.706, 23.561], [3.687, 5.77, 19.432], [6.272, 0.51, 17.865], [7.718, 9.46, 23.132], [3.622, 2.35, 19.386], [10.151, 0.899, 19.84], [10.32, 9.646, 17.315], [2.468, 5.958, 23.132], [6.245, 9.457, 21.746], [2.466, 2.459, 23.14], [9.005, 4.21, 23.509], [2.478, 1.794, 17.554], [1.314, 0.708, 23.564], [1.936, 4.582, 16.322], [9.669, 9.61, 14.969], [8.894, 2.372, 15.397], [10.174, 4.363, 19.928], [9.005, 0.708, 23.51], [7.333, 7.264, 18.863], [2.419, 4.03, 19.369], [8.804, 6.138, 19.471], [6.562, 0.708, 23.561], [10.25, 7.596, 19.815], [3.756, 0.711, 23.508], [1.317, 4.212, 23.567], [10.383, 7.711, 22.033], [9.032, 2.615, 19.459], [0.637, 7.801, 17.936], [10.382, 4.208, 22.041], [7.766, 4.381, 18.96], [8.972, 5.961, 21.549], [9.01, 7.712, 23.502], [3.725, 5.956, 21.549], [2.466, 9.463, 23.13], [3.722, 2.463, 21.554], [5.13, 4.204, 22.04], [2.1, 6.396, 18.34], [6.246, 5.954, 21.75], [0.882, 4.494, 18.141], [5.266, 9.273, 18.217], [4.565, 5.563, 17.633], [4.457, 9.633, 15.769], [5.357, 0.259, 15.961], [4.982, 4.109, 19.796], [2.06, 9.22, 18.404], [8.593, 4.762, 15.444], [7.565, 9.706, 17.183], [10.236, 2.188, 15.476], [10.103, 0.165, 10.312], [7.948, 5.895, 15.904], [10.134, 7.659, 14.472], [4.36, 7.623, 19.928], [8.105, 3.474, 15.654], [0.217, 0.992, 16.033], [6.787, 5.817, 16.633], [7.48, 4.763, 12.028], [1.86, 3.568, 15.39], [10.129, 10.198, 16.033], [3.202, 10.149, 15.557], [0.605, 3.131, 15.048], [3.184, 6.545, 16.083]]}, "structure_after_r2SCAN": {"cell_angstrom": [10.5, 10.5, 29.0], "elements": "O O O O Si O Si O O O O O Si O O Si Si Si O Si Si O O O Si O Si O O Si O O O Si O O O O O Si Si O O Si O O O O O Si Si O O O O O O Si Si O Si O O O Si Si O O Si O O Si O Hf Hf O O O O O O O O O O O O Hf O O Hf Hf O O O Hf Hf O O Hf O Hf Hf O Hf Hf Hf Hf O O Hf O Hf O O O O O O O O O O Hf O O O O Hf Hf Hf Hf O O O O Hf O Hf O O Hf O O B O O O O O B O B Lu O B O O O B B O O Lu", "tags": "01001111001000010100011011110001001000001110110010001011111100011010110121211222221112211222122211121112112111222212111121112122211212222221211111111111111111111111", "positions_angstrom": [[7.958, 3.794, 7.794], [6.115, 8.446, 10.158], [5.118, 6.359, 5.494], [9.864, 5.05, 6.243], [2.836, 9.856, 9.646], [0.855, 2.965, 9.999], [3.497, 4.132, 11.103], [6.178, 10.005, 12.18], [9.252, 0.925, 7.945], [0.346, 1.408, 5.812], [4.977, 4.055, 11.722], [6.62, 9.999, 7.808], [1.799, 3.466, 8.756], [5.679, 4.941, 7.582], [5.818, 0.955, 5.635], [1.208, 8.291, 11.568], [1.825, 1.175, 6.49], [5.907, 8.421, 11.776], [1.164, 7.209, 6.701], [4.845, 2.131, 6.185], [5.746, 4.946, 5.95], [6.551, 3.572, 9.835], [6.764, 2.167, 12.026], [1.703, 10.051, 6.495], [1.638, 1.97, 11.039], [4.457, 7.839, 12.218], [8.117, 6.326, 12.02], [7.21, 3.25, 16.239], [5.318, 7.782, 7.823], [0.31, 5.913, 7.275], [3.46, 8.271, 6.149], [2.697, 2.912, 11.82], [8.858, 8.914, 8.974], [5.643, 9.071, 8.757], [2.501, 9.06, 11.01], [2.117, 8.838, 8.574], [7.311, 4.863, 5.485], [4.976, 3.59, 5.433], [1.847, 2.175, 7.778], [2.095, 8.552, 6.975], [9.455, 7.493, 9.554], [3.674, 6.114, 14.105], [7.583, 0.518, 10.102], [9.296, 1.217, 6.316], [9.386, 6.519, 12.938], [3.225, 3.884, 9.489], [4.357, 10.012, 9.075], [9.771, 6.56, 8.3], [8.401, 6.695, 10.454], [6.4, 3.652, 8.266], [5.002, 7.804, 6.223], [8.697, 2.614, 5.74], [0.344, 7.64, 10.395], [8.28, 0.032, 5.766], [0.19, 9.246, 12.428], [8.648, 0.427, 12.497], [3.057, 5.641, 11.483], [8.888, 0.019, 9.243], [7.242, 0.657, 11.702], [1.818, 7.397, 12.785], [6.719, 10.214, 6.17], [3.318, 1.574, 5.912], [5.481, 2.404, 7.696], [0.716, 1.347, 12.225], [10.126, 0.194, 11.932], [8.514, 4.124, 6.297], [2.378, 0.854, 10.085], [6.064, 8.851, 5.546], [6.502, 3.665, 11.433], [6.975, 7.429, 12.454], [1.253, 4.799, 8.007], [3.354, 6.715, 12.681], [6.501, 2.566, 21.704], [6.874, 8.043, 17.091], [7.966, 2.564, 23.097], [10.26, 6.062, 17.782], [1.385, 7.522, 15.966], [1.248, 6.066, 21.708], [1.248, 9.571, 21.704], [1.25, 2.57, 21.714], [9.224, 9.58, 21.507], [4.012, 7.82, 23.463], [7.759, 1.78, 18.724], [10.719, 2.786, 17.939], [5.176, 2.478, 17.591], [6.818, 4.312, 23.526], [3.975, 9.581, 21.508], [1.206, 0.765, 18.315], [3.241, 3.067, 14.87], [4.01, 4.318, 23.474], [5.388, 7.815, 21.998], [7.97, 6.063, 23.096], [5.019, 8.403, 15.843], [1.573, 7.819, 23.516], [9.226, 2.567, 21.515], [5.382, 0.817, 21.996], [6.374, 4.294, 17.77], [5.247, 0.843, 19.743], [8.594, 7.239, 15.702], [10.632, 0.819, 21.999], [2.678, 0.886, 19.753], [3.955, 1.671, 16.016], [3.989, 9.621, 19.459], [6.823, 7.814, 23.522], [3.934, 5.885, 19.391], [6.557, 0.583, 17.786], [7.97, 9.568, 23.093], [3.897, 2.457, 19.347], [10.442, 1.013, 19.81], [10.584, 9.782, 17.285], [2.72, 6.066, 23.093], [6.497, 9.566, 21.708], [2.719, 2.568, 23.102], [9.258, 4.318, 23.47], [2.744, 1.918, 17.518], [1.566, 0.816, 23.526], [2.2, 4.672, 16.304], [9.972, 9.687, 14.94], [9.171, 2.427, 15.292], [10.432, 4.468, 19.888], [9.257, 0.816, 23.472], [7.562, 7.292, 18.764], [2.684, 4.137, 19.325], [9.054, 6.214, 19.432], [6.815, 0.817, 23.522], [10.468, 7.698, 19.773], [4.008, 0.819, 23.47], [1.57, 4.32, 23.528], [10.635, 7.819, 21.995], [9.289, 2.697, 19.416], [0.864, 7.916, 17.912], [10.634, 4.316, 22.002], [8.02, 4.442, 18.908], [9.225, 6.069, 21.511], [9.262, 7.82, 23.464], [3.978, 6.064, 21.51], [2.719, 9.571, 23.092], [3.975, 2.571, 21.516], [5.382, 4.313, 22.002], [2.334, 6.511, 18.318], [6.499, 6.062, 21.711], [1.134, 4.592, 18.12], [5.512, 9.373, 18.156], [4.806, 5.697, 17.595], [4.672, 9.727, 15.743], [5.589, 0.336, 15.905], [5.242, 4.222, 19.75], [2.301, 9.307, 18.41], [8.849, 4.812, 15.413], [7.799, 9.741, 17.088], [10.518, 2.278, 15.394], [10.117, 0.169, 10.304], [8.181, 5.943, 15.837], [10.339, 7.706, 14.412], [4.618, 7.734, 19.888], [8.388, 3.514, 15.626], [0.521, 1.097, 15.951], [6.99, 5.861, 16.518], [7.485, 4.797, 12.032], [2.12, 3.675, 15.356], [10.426, 10.307, 15.988], [3.413, 10.252, 15.577], [0.863, 3.258, 15.002], [3.382, 6.657, 16.06]]}, "run_times": ["melt and quench of 2 cells with the learned potential PET-MAD, 64 runs (164 atoms): 1,990 to 3,538 s each on 4 vCPUs (AMD EPYC, Intel Xeon).", "r²SCAN relaxation, 128 runs (164 atoms): 103 to 1,039 s each on 16 vCPUs (AMD EPYC, Intel Xeon).", "HSE06 single point, 4 runs (164 atoms): 439 to 869 s each on 16 vCPUs (AMD EPYC, Intel Xeon)."]}